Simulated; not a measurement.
{"formula": "Au6InSn", "space_group": "P4/mmm", "property": "Mössbauer parameters", "of": {"nucleus": "197Au"}, "method": {"name": "r²SCAN", "program": "dft", "known_error": "Those of linear gold(I) were 11 to 38% too small, and those of square-planar gold(III) up to 1.9 mm/s off, most of all where the measured one is near zero."}, "notes": ["Spin–orbit coupling is left out, which can move the gradients at and beside Au, In and Sn. In our tests it moved some heavy elements' by next to nothing, and Bi's in Bi₂Se₃ by over half."], "caution": "The crystal's structure or ground state is in some doubt; see the notes after the results.", "values": {"sites": {"Au1": {"isomer_shift_mm_per_s": null, "quadrupole_splitting_mm_per_s": -0.9, "Vzz_1e21_V_per_m2": -8.5, "asymmetry": 0, "Vzz_axis": "along c"}, "Au2": {"isomer_shift_mm_per_s": null, "quadrupole_splitting_mm_per_s": -0.7, "Vzz_1e21_V_per_m2": -6.63, "asymmetry": 0, "Vzz_axis": "along c"}, "Au3": {"isomer_shift_mm_per_s": null, "quadrupole_splitting_mm_per_s": -0.82, "Vzz_1e21_V_per_m2": -7.75, "asymmetry": 0.0, "Vzz_axis": "at right angles to c"}}}, "structure": {"cell": {"a": 4.198, "c": 8.488}, "sites": [["Au", "1a", 0, 0, 0], ["Au", "1b", 0, 0, 0.5], ["Au", "4i", 0, 0.5, 0.2457], ["In", "1c", 0.5, 0.5, 0], ["Sn", "1d", 0.5, 0.5, 0.5]], "relaxed_in": "r²SCAN", "starting_structure": "a calculated one from the Alexandria database"}, "ground_state": {"method": "r²SCAN", "program": "dft", "energy_above_hull_meV_per_atom": 69, "magnetic_order": "none"}, "notes_on_the_results": {"notes": ["The parameters are for atoms at rest. Velocities are for the γ ray of 77.3 keV. The splitting has the sign of eQVzz, for the ground level's tabulated quadrupole moment Q of +547 mb (Stone, IAEA, INDC(NDS)-0833, 2021). A site's number counts its element's sites in the structure's order.", "At Au1 the isomer shift comes out as +0.02 mm/s.", "At Au2 the isomer shift comes out as −0.02 mm/s.", "At Au3 the isomer shift comes out as −0.01 mm/s.", "By Löwdin's projections in the DFT code, Au1's d orbitals hold 9.73 electrons, and dxy + dx²−y² − (dxz + dyz)/2 − dz² is −0.04, with z along the axis of Vzz; Au2's d orbitals hold 9.73 electrons, and dxy + dx²−y² − (dxz + dyz)/2 − dz² is −0.04, with z along the axis of Vzz; Au3's d orbitals hold 9.73 electrons, and dxy + dx²−y² − (dxz + dyz)/2 − dz² is −0.04, with z along the axis of Vzz. These counts move charge from anions to cations, so they compare only between sites with like neighbours, and to about 0.03 electron. A positive imbalance makes Vzz more positive, but uneven p orbitals, which aren't counted, often outweigh it.", "The isomer shift is against a source in Pt, from the density at the nucleus by a straight line that is fitted to the measured shifts of 12 sites. It misses those by nearly a fifth of their range, so the shift isn't given as a value.", "The remaining notes are on the crystal's structure and ground state.", "Another structure of this formula, one from Alexandria in space group I4/mmm, lies 31 meV per atom below the crystal."]}, "run_times": {"this_property": ["r²SCAN single point with electric field gradients (8 atoms, 2,700 k-points): 1.9 min on 4 vCPUs (Intel Xeon).", "r²SCAN single point with electric field gradients on a coarser k-mesh as a check (8 atoms, 1,210 k-points): 44 s on 4 vCPUs (Intel Xeon).", "r²SCAN single point (8 atoms, 576 k-points): 60 s on 4 vCPUs (Intel Xeon).", "Together these used 14 vCPU-minutes."]}}